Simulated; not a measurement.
{"formula": "K2Sr3I8", "space_group": "C2/m", "property": "effective masses", "method": {"name": "r²SCAN+rVV10 without spin–orbit coupling or phonons, as the bare bands' conductivity masses, averaged over each edge's carriers at 300 K", "program": "The DFT code and BoltzTraP2 26.3.1", "known_error": "We have no test on bands as narrow as its holes', whose masses depend strongly on the functional, and whose real carriers often hop as small polarons, while in our tests the electrons' masses of 12 semiconductors were 8% off HSE06's."}, "notes": ["A carrier's mass is the harmonic mean over directions.", "The distance to the next band is the least at one k-point, among the states within 0.1 eV of the edge.", "Spin–orbit coupling on its heavy atoms can change the masses markedly.", "Coordinates of k are in the reciprocal axes of the conventional cell.", "The remaining notes are on the crystal's structure and ground state.", "The gap of a halide in r²SCAN+rVV10 is typically 25 to 35% too narrow, by our tests.", "With spin–orbit coupling a gap in r²SCAN+rVV10 is usually too narrow, so it needn't be nearer the real one than the gap without."], "structure": {"cell": {"a": 17.242, "b": 9.481, "c": 8.135, "beta": 108.51}, "sites": [["K", "4i", 0.2616, 0, 0.8404], ["Sr", "2a", 0, 0, 0], ["Sr", "4h", 0, 0.2603, 0.5], ["I", "4i", 0.1112, 0, 0.4121], ["I", "4i", 0.3802, 0, 0.5653], ["I", "8j", 0.1144, 0.2381, 0.9051]], "relaxed_in": "r²SCAN+rVV10", "starting_structure": "a calculated one from the Alexandria database"}, "values": {"electron_mass_mₑ": 0.59, "electron_masses_by_direction_mₑ": {"along b": 0.41, "at 4° from c": 0.59, "at 4° from the normal to the bc plane": 1.0}, "electron_density_of_states_mass_mₑ": 0.59, "effective_density_of_conduction_states_at_300_K_per_cm3": 1.1e+19, "conduction_bottom_at": "Γ", "distance_to_the_next_conduction_band_eV": 0.1, "hole_mass_mₑ": 7.4, "hole_masses_by_direction_mₑ": {"at 2° from the normal to the bc plane": 4.8, "along b": 7.5, "at 2° from c": 17}, "hole_density_of_states_mass_mₑ": 12, "effective_density_of_valence_states_at_300_K_per_cm3": 9.8e+20, "valence_top_at": "near k = (0.22, 0.42, −0.37)", "distance_to_the_next_valence_band_eV": 0.0}, "ground_state": {"method": "r²SCAN+rVV10", "program": "dft", "energy_above_hull_meV_per_atom": 41, "magnetic_order": "none"}, "run_times": {"this_property": ["r²SCAN+rVV10 single point with band energies, 6 runs (13 atoms, 24 k-points): from 11 s (bands at 14 k-points) to 73 s (bands at 320 k-points) on 16 vCPUs (Intel Xeon), summing to 3.9 min.", "r²SCAN+rVV10 single point with band energies (13 atoms, 24 k-points, bands at 1 k-point): 28 s on 4 vCPUs (Intel Xeon).", "BoltzTraP2, band interpolation and Boltzmann transport (13 atoms, 11 bands, 496 irreducible k-points): 16 s on 4 vCPUs (Intel Xeon).", "Together these used 65 vCPU-minutes."]}}